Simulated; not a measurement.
{"title": "HF breaking the last Si–N back bond of (*N)SiF₃, with H₂O as the proton's relay, on amorphous Si₃N₄ with 4.3 NH₂ and 4.3 NH per nm² (after 2 HF), at site 2", "sort": "cleavage of the last back bond", "process": "chemical etching, by neutral molecules or atoms in a vacuum, with no ions, light or solvent", "equation": "(*N)SiF₃ + HF(g) + H₂O(g) → *NH + H₂O(g) + SiF₄(g)", "notation": "A star marks an atom that is bound to the rest of the solid, a dot a dangling bond, and (g) one molecule or atom in the gas.", "surface": "amorphous Si₃N₄ with 4.3 NH₂ and 4.3 NH per nm². On the reacting Si atom, F took the place of NH₂. The surface had already been through (*N)₂(*NH)SiF + HF(g) → (*N)₂SiF₂ + *NH₂. Then came (*N)₂SiF₂ + HF(g) → (*N)SiF₃ + *NH. Each earlier step gave the lowest such product that a search found, whatever its barrier. The values are those of this slab's site 2 alone, and a glass's other sites can differ widely, even with the same formula.", "molecules": ["HF, hydrogen fluoride", "H₂O, water"], "series": [{"series": "A molecule breaks one of a surface atom's bonds (the etchant: HF; the surface: amorphous Si₃N₄ with 4.3 NH₂ and 4.3 NH per nm²; the site: 2; the bond: to *N (a back bond); the atom's end groups: F₃; the atom's bonds to the solid: 1; the earlier steps: 2 × HF)", "what_changes": "the proton's relay", "here": "H₂O"}, {"series": "A molecule breaks one of a surface atom's bonds (the etchant: HF; the proton's relay: H₂O; the atom's end groups: F₃; the atom's bonds to the solid: 1; the earlier steps: 2 × HF; the kind of bond: one to the solid)", "what_changes": "the surface and its site", "here": "amorphous Si₃N₄ with 4.3 NH₂ and 4.3 NH per nm²; site 2; (*N)SiF₃; bond to *N (a back bond)"}, {"series": "A molecule breaks one of a surface atom's bonds (the etchant: HF; the proton's relay: H₂O; the surface: amorphous Si₃N₄ with 4.3 NH₂ and 4.3 NH per nm²; the site: 2; the atom's end groups at first: F; the kind of bond: one to the solid; the earlier steps' gas: HF)", "what_changes": "the number of earlier steps on that atom, and where an atom has unlike bonds the one that breaks", "here": "2, (*N)SiF₃, bond to *N (a back bond)"}], "method": {"slab": "The slab was cut from a glass that learned NEP potentials quenched from the melt, and that r²SCAN+rVV10 relaxed to zero stress. Its lower part is held, and the cut bonds there are capped with H. The learned PET-MAD-S 1.6 annealed both the glass and the slab's top, and r²SCAN+rVV10 then chose among several forms. For this record DFT relaxed all but the 39 held atoms of the slab's 107 (Si₃₁N₄₅H₂₈F₃), in a periodic cell of 10.73 by 10.87 Å at 87° (1.16 nm²) that is 22.5 Å high. The cell's sides and the held atoms' places were set beforehand, with our DFT code, another plane-wave PAW code.", "dft": "Plane-wave PAW DFT in VASP 6.6.1, with a cutoff of 500 eV, the Γ point alone, Gaussian smearing of 0.01 eV and a dipole correction. Each gas is one molecule in a box, at the same cutoff. The PAW datasets are VASP's F_GW_new, H_GW, N_GW_new, O_GW_new and Si, whose projectors are applied in real space on slabs. Structures were converged on r²SCAN+rVV10's own forces, to 0.03 eV/Å unless a doubt says otherwise, by our optimiser, in which a learned potential only chooses the next point. Each energy is then a single point from a fresh start, with its total moment held at a whole number. Where a closed shell on a slab had orbitals that polarise easily, or a narrow gap, a start with opposed moments was tried too, and a triplet if that won, if the gap was narrow or, in r²SCAN+rVV10, if one atom had filled and empty levels close together. A molecule with a small gap was tried at other total moments. Other methods began from r²SCAN+rVV10's moments, and on a slab kept an open shell's total. The lowest state is given, and that search can miss a lower one. The values in HSE06-D3(BJ), rev-vdW-DF2 and RPBE are such single points on r²SCAN+rVV10's structures, and not those methods' own minima or saddles. RPBE has no dispersion term, so can put a state that dispersion binds, as it does a large adsorbed molecule, far too high. Short launches in RPBE start each run, seed its spins, and print the charges of r²SCAN+rVV10's orbitals, which they then hold still. Their energies and forces, of which VASP can warn, aren't used. HSE06's exact exchange is on VASP's coarser grid (PRECFOCK = Fast), which by an estimate puts about 1% of such cases off by 0.02 to 0.05 eV, or over 10% of a small value.", "search": "Paths were searched with the potential PET-MAD (PET-MAD-S 1.6, learned from r²SCAN without spin), with D3(BJ) added. From 1 choice of reacting atoms it relaxed 240 poses with the bonds half made, tried to climb from 28 of them to saddles, and drove the bonds from 78 other starts, and found 0 paths. A path, or another reaction altogether, may exist. Beside those counts, a second search from 31 new starts, with another learned potential, offered DFT no further path. The lowest product was also sought by a second search, from new starts.", "zero_point_terms": "They are harmonic, from the vibrations of 12 atoms at and around the reacting bonds, with all the others held. DFT's are from central differences of 0.03 Å, which soften the turning of an X–H, so that a free H₂'s or HF's reads up to about 200i cm⁻¹. "}, "known_errors": ["Where 17 saddles from the same search were set against experiments, mostly for small molecules on silicon and metals, r²SCAN+rVV10's energy from the gas was off by 0.38 eV on average (70% of their mean size), and too low in 16. Against seven measured activation energies of eliminations from silanes, halodisilanes and germanes in the gas, r²SCAN+rVV10 with zero-point terms was off by 0.18 eV on average (8%), and missed our mark on the changes between like reactions (0.28 eV off, or about 100% of their mean size). On those molecules ωB97M-V (7%) and CCSD(T) (5%) met our marks. The highest step of one atom's removal didn't predict the measured activation energies of eight whole etches of Si and SiO₂, and missed our mark. Three of those, all by halogens or their atoms, had a stage for which no path to a stable product was found, and the other five were off by 0.8 eV on average (about 80%). These checks, and any counts of repeated searches, are from calculations in our DFT code, another code. The quickest 26 of 28 steps that were searched afresh in both codes had the same sort of outcome, though in one a search found only a part of the path. Their r²SCAN+rVV10 barriers and other energies differed by a mean 0.018 eV (under 2%), and by at most 0.05 eV but for two reaction energies (0.13 and 0.28 eV), whose searches probably found different products. The other 2 weren't compared.", "In a random 44 steps with a whole barrier, a harder search from another seed moved that by a mean 0.04 eV (3%), and lowered no highest saddle by over 0.05 eV, but in two it found only a barrier 0.3 or 0.5 eV (5 or 48%) higher. Of eight with a partial or stray path, it lowered one by 1.05 eV (75% of those barriers' mean). Of 11 with no barrier, it gave a saddle in one. ", "Energies are electronic ones, extrapolated to no smearing, with no zero-point, thermal or entropy terms and no spin–orbit coupling. They hold for this slab and coverage, and the slab's size wasn't varied for this case.", "A surface that earlier steps prepared may not be in its lowest form. "], "doubts": ["This is one patch of 1.2 nm² of one glass, whose sites differ from each other and from other patches'. Its top has tetrahedra that share an edge, which may be unusually reactive."], "reacting_bonds": {"mechanism_searched": "The reacting Si atom gains F, and the N atom from which it parts gains H. The proton goes by way of H₂O, which takes it and gives up one of its own.", "where_the_product's_search_began": "by a relay", "bonds_to_form": ["Si62–F108", "O110–H109", "N56–H111"], "bonds_to_break": ["F108–H109", "O110–H111", "Si62–N56"]}, "outcome": "No path for this step was found, so the barrier is unknown. The search ended thus: “The search with the potential found no path.” The product is the lowest that a separate search with the potential found, relaxed by DFT.", "values": [{"quantity": "barrier", "definition": "No path was found.", "eV": null}, {"quantity": "reaction energy", "definition": "The energy of the products apart less that of the reactants apart. It's negative where the step releases energy.", "eV": {"r²SCAN+rVV10": -0.77, "HSE06-D3(BJ)": -0.66, "rev-vdW-DF2": -0.8, "RPBE": -1.4}, "agreement": "The slab's 3 methods with dispersion agree on the sign, and span 0.14 eV, or 18% of r²SCAN+rVV10's value. RPBE, without dispersion, has the same sign as r²SCAN+rVV10.", "zero_point_term_to_add_eV": {"r²SCAN+rVV10": 0.09}}], "notes": ["The path was built on another form of the surface, to which the potential relaxed it. In DFT that lies 0.07 eV below the prepared one, whose place it takes as the reference."], "states": {"about": "All of these are r²SCAN+rVV10's, unless a key names another method. An atom's number is its place in the cell, and a bonded neighbour is any atom within about 1.3 times the sum of the covalent radii, which at a saddle can be a mere contact. Stiff vibrations are the harmonic ones above 1300 cm⁻¹, of the atoms around the reacting bonds alone. A slab's gap and edges are those of the whole thin slab at its k-points, surface states and underside included, so they aren't the material's own. Where a molecule has no bound empty level, its LUMO is a state of its box. The dipole is the whole cell's, and is positive where its positive end is on top. Bader's charges are from VASP's smooth valence density, in basins that critic2 found, and in tests lay up to 0.23 e from those of our DFT code (about 6% of Si's, and 10% of H's). ", "in_order": [{"state": "the surface before the step", "is": "a minimum", "lengths_Å": {"Si62–N56": 1.68}, "bonded_neighbours_Å": {"N56": "Si62 1.68, Si60 1.71, Si51 1.74", "Si62": "F104 1.57, F103 1.58, F106 1.59, N56 1.68"}, "bader_charges_e": {"N56": -2.33, "Si62": 3.24}, "gap_eV": {"r²SCAN+rVV10": 4.15, "HSE06-D3(BJ)": 4.86}, "band_edges_from_the_vacuum_eV": {"r²SCAN+rVV10": {"highest_filled": -5.09, "lowest_empty": -0.94}, "HSE06-D3(BJ)": {"highest_filled": -5.76, "lowest_empty": -0.9}}, "dipole_e_Å": 0.1}, {"state": "the first arriving gas", "is": "a molecule of HF", "lengths_Å": {"F108–H109": 0.92}, "stiff_vibrations_per_cm": [4055], "bonded_neighbours_Å": {"F108": "H109 0.92", "H109": "F108 0.92"}, "bader_charges_e": {"F108": -0.77, "H109": 0.77}, "homo_lumo_gap_eV": {"r²SCAN+rVV10": 9.72, "HSE06-D3(BJ)": 10.73}}, {"state": "the second arriving gas", "is": "a molecule of H₂O", "lengths_Å": {"O110–H111": 0.96}, "stiff_vibrations_per_cm": [1629, 3778, 3882], "bonded_neighbours_Å": {"O110": "H111 0.96, H112 0.96", "H111": "O110 0.96"}, "bader_charges_e": {"O110": -1.25, "H111": 0.62}, "homo_lumo_gap_eV": {"r²SCAN+rVV10": 7.19, "HSE06-D3(BJ)": 7.95}}, {"state": "the surface after the step", "is": "a minimum", "lengths_Å": {"N56–H111": 1.03}, "stiff_vibrations_per_cm": [3241], "bonded_neighbours_Å": {"N56": "H111 1.03, Si60 1.69, Si51 1.70", "H111": "N56 1.03"}, "bader_charges_e": {"N56": -2.03, "H111": 0.48}, "gap_eV": {"r²SCAN+rVV10": 4.03, "HSE06-D3(BJ)": 4.64}, "band_edges_from_the_vacuum_eV": {"r²SCAN+rVV10": {"highest_filled": -4.79, "lowest_empty": -0.76}, "HSE06-D3(BJ)": {"highest_filled": -5.45, "lowest_empty": -0.8}}, "dipole_e_Å": 0.3}, {"state": "the first leaving gas", "is": "a molecule of H₂O", "lengths_Å": {"O110–H109": 0.96}, "stiff_vibrations_per_cm": [1629, 3779, 3883], "bonded_neighbours_Å": {"H109": "O110 0.96", "O110": "H112 0.96, H109 0.96"}, "bader_charges_e": {"H109": 0.61, "O110": -1.22}, "homo_lumo_gap_eV": {"r²SCAN+rVV10": 7.2, "HSE06-D3(BJ)": 7.95}}, {"state": "the second leaving gas", "is": "a molecule of SiF₄", "lengths_Å": {"Si62–F108": 1.56}, "bonded_neighbours_Å": {"Si62": "F106 1.56, F104 1.56, F103 1.56, F108 1.56", "F108": "Si62 1.56"}, "bader_charges_e": {"Si62": 3.3, "F108": -0.82}, "homo_lumo_gap_eV": {"r²SCAN+rVV10": 10.5, "HSE06-D3(BJ)": 11.51}}]}, "structures": {"about": "Positions in Å of the reacting groups and the atoms that hold them, with the vacuum along +z. The minima and saddles are r²SCAN+rVV10's. The slab is periodic in its plane, so two bonded atoms may be printed a cell apart.", "the surface before the step": "Si51 3.56 2.41 11.67; N56 4.41 1.19 12.56; Si60 3.54 -0.26 12.34; Si62 4.85 1.55 14.14; F103 3.75 2.23 15.05; F104 5.33 0.31 14.98; F106 6.03 2.62 14.16", "the surface after the step": "Si51 3.60 2.41 11.65; N56 4.54 1.14 12.28; Si60 3.57 -0.25 12.32; H111 5.26 0.92 11.57"}, "run_times": ["r²SCAN+rVV10 relaxation in VASP, with the learned potential PET-MAD choosing the steps (103 atoms): 428 s on 16 vCPUs (AMD EPYC).", "r²SCAN+rVV10 single point in VASP, after a rough start in RPBE, 17 runs (103 to 107 atoms): 136 to 245 s each on 32 vCPUs (AMD EPYC, Intel Xeon).", "search for the lowest product with the learned potential PET-MAD and D3(BJ), 4 runs (105 to 112 atoms): 335 to 783 s each on 16 vCPUs (AMD EPYC).", "r²SCAN+rVV10 relaxation in VASP, with the learned potential PET-MAD choosing the steps, 16 runs (103 to 107 atoms): 195 to 924 s each on 32 vCPUs (AMD EPYC, Intel Xeon).", "r²SCAN+rVV10 relaxation of a molecule in VASP, with the learned potential PET-MAD choosing the steps, 5 runs (2 to 5 atoms): 79 to 152 s each on 8 vCPUs (AMD EPYC).", "r²SCAN+rVV10 single point of a molecule in VASP, after a rough start in RPBE, 5 runs (2 to 5 atoms): 82 to 107 s each on 8 vCPUs (AMD EPYC).", "relaxations with the learned potential PET-MAD and D3(BJ) (107 atoms): 754 s on 8 vCPUs (AMD EPYC).", "search for the step's paths with the learned potential PET-MAD and D3(BJ), 2 runs (112 atoms): 13,233 to 14,511 s each on 16 vCPUs (AMD EPYC, Intel Xeon).", "starts for a second search with the learned potential PET-MAD and D3(BJ), 2 runs (112 atoms): 595 to 609 s each on 8 vCPUs (AMD EPYC).", "searches for saddles and their ends with a learned potential, and not DFT, 2 runs (112 atoms): 158 to 170 s each on one shared H100.", "first guesses at the step's saddles with the learned potential PET-MAD and D3(BJ) (109 atoms): 454 s on 16 vCPUs (AMD EPYC).", "relaxations with a learned potential, and not DFT (104 atoms): 22 s on one shared H100.", "checks of the proposed structures with the learned potential PET-MAD and D3(BJ) (109 atoms): 81 s on 8 vCPUs (AMD EPYC).", "rev-vdW-DF2 single point of a molecule in VASP, after a rough start in RPBE, 4 runs (2 to 5 atoms): 32 to 39 s each on 8 vCPUs (AMD EPYC, Intel Xeon).", "RPBE single point of a molecule in VASP, after a rough start in RPBE, 4 runs (2 to 5 atoms): 15 to 22 s each on 8 vCPUs (AMD EPYC, Intel Xeon).", "HSE06-D3(BJ) single point of a molecule in VASP, after a rough start in RPBE, 4 runs (2 to 5 atoms): 25 to 30 s each on 8 vCPUs (AMD EPYC, Intel Xeon).", "rev-vdW-DF2 single point in VASP, after a rough start in RPBE, 3 runs (104 to 107 atoms): 98 to 167 s each on 16 vCPUs (AMD EPYC).", "RPBE single point in VASP, after a rough start in RPBE, 3 runs (104 to 107 atoms): 91 to 152 s each on 16 vCPUs (AMD EPYC, Intel Xeon).", "HSE06-D3(BJ) single point in VASP, after a rough start in RPBE, 3 runs (104 to 107 atoms): 161 to 174 s each on 32 vCPUs (AMD EPYC, Intel Xeon).", "r²SCAN+rVV10 force constants by finite differences in VASP, 3 runs (104 to 107 atoms): 1,574 to 2,182 s each on 32 vCPUs (AMD EPYC, Intel Xeon).", "r²SCAN+rVV10 force constants by finite differences in VASP, 4 runs (2 to 5 atoms): 263 to 644 s each on 8 vCPUs (AMD EPYC, Intel Xeon)."]}